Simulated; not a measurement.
{"formula": "La6WO12", "space_group": "R-3", "property": "Seebeck coefficient against doping and temperature", "of": {"carriers": "electrons"}, "method": {"name": "Boltzmann equation at a constant relaxation time, on HSE06's bands with spin–orbit coupling, as our own script fitted them to its levels and r²SCAN's", "program": "The DFT code and BoltzTraP2 26.3.1"}, "notes": ["BoltzTraP2 interpolated the bands from 75 k-points that symmetry leaves distinct, and misses further points near the edges by about 3 meV.", "Each mass is that of one parabolic band with as many electrons and the same conductivity or Seebeck coefficient.", "The values without an axis are for grains of all orientations side by side.", "While one sign of carrier conducts, the coefficient depends on how the relaxation time changes with energy, and not on its length. The second set of values has scattering in proportion to the density of states, which in doped crystals missed measurements by more, nearly always falling short, and sometimes had the wrong sign.", "The highest power factor is sought among the dopings of 10¹⁷ to 10²¹ per cm³ that give the coefficient the carriers' own sign, and leave the Fermi level within 0.5 eV of the gap.", "Doping only moves the Fermi level in the static crystal's bands, which is crude at 10²¹ per cm³. Phonon drag and polarons are left out, and whether the crystal can be so doped or so heated isn't calculated.", "The remaining notes are on the crystal's structure and ground state.", "In a wide-gap oxide of Ti, V, Nb, Ta, Mo or W, the gap in r²SCAN is typically 0 to 15% below the measured edge of absorption, by our tests."], "caution": "Some of these results are doubtful; see the notes after them.", "values": {"net_doping_per_cm3": [1e+18, 1e+19, 1e+20, 1e+21], "seebeck_coefficient_microvolt_per_K": {"300 K": [-754, -555, -356, -148], "600 K": [-770, -572, -373, -166], "900 K": [-783, -584, -385, -180]}, "seebeck_coefficient_with_scattering_by_density_of_states_microvolt_per_K": {"300 K": [-757, -558, -360, -155], "600 K": [-777, -579, -380, -174], "900 K": [-788, -589, -390, -185]}, "seebeck_coefficient_by_axis_microvolt_per_K": {"a": {"300 K": [-759, -560, -361, -153], "600 K": [-771, -573, -374, -166], "900 K": [-781, -582, -383, -177]}, "c": {"300 K": [-745, -547, -347, -139], "600 K": [-769, -571, -372, -166], "900 K": [-786, -588, -389, -185]}}, "conductivity_over_relaxation_time_1e18_per_ohm_m_s": {"300 K": [0.0016, 0.016, 0.16, 1.4], "600 K": [0.00089, 0.0089, 0.088, 0.78], "900 K": [0.0006, 0.0059, 0.059, 0.52]}, "conductivity_over_relaxation_time_by_axis_1e18_per_ohm_m_s": {"a": {"300 K": [0.0015, 0.015, 0.14, 1.3], "600 K": [0.00085, 0.0085, 0.084, 0.74], "900 K": [0.00056, 0.0056, 0.056, 0.49]}, "c": {"300 K": [0.0018, 0.018, 0.18, 1.5], "600 K": [0.00098, 0.0098, 0.097, 0.85], "900 K": [0.00066, 0.0066, 0.065, 0.58]}}, "fermi_level_above_the_conduction_band_bottom_eV": {"300 K": [-0.19, -0.13, -0.07, -0.01], "600 K": [-0.42, -0.3, -0.18, -0.05], "900 K": [-0.65, -0.47, -0.29, -0.1]}, "conductivity_mass_in_electron_masses": {"300 K": [18, 18, 18, 21], "600 K": [32, 32, 32, 36], "900 K": [47, 47, 48, 54]}, "seebeck_mass_in_electron_masses": {"300 K": [7.5, 7.5, 7.3, 6.0], "600 K": [4.3, 4.3, 4.2, 3.6], "900 K": [3.1, 3.1, 3.1, 2.7]}, "highest_power_factor_over_relaxation_time_1e10_W_per_m_K2_s": {"300 K": 3.4, "600 K": 2.3, "900 K": 1.7}, "doping_at_that_power_factor_per_cm3": {"300 K": 6e+20, "600 K": 7e+20, "900 K": 8e+20}, "seebeck_coefficient_at_that_power_factor_microvolt_per_K": {"300 K": -202, "600 K": -206, "900 K": -205}, "gap_of_these_bands_eV": 4.49}, "structure": {"cell": {"a": 10.305, "c": 9.935}, "sites": [["La", "18f", 0.0477, 0.7916, 0.6487], ["W", "3a", 0, 0, 0], ["O", "18f", 0.0372, 0.8095, 0.4045], ["O", "18f", 0.04, 0.8649, 0.8937]], "relaxed_in": "r²SCAN", "starting_structure": "a calculated one from the Alexandria database"}, "ground_state": {"method": "r²SCAN", "program": "dft", "energy_above_hull_meV_per_atom": 0, "magnetic_order": "none"}, "notes_on_the_results": {"notes": ["The electrons are so heavy that they may hop rather than move in bands, which the calculation assumes.", "The bands are r²SCAN's, corrected by a fit to HSE06's own levels at 36 k-points. Near the edges the fit misses a point that is left out of it by about 2 meV, on average.", "The bands have a gap of 4.49 eV, against a gap of 3.49 eV in r²SCAN with spin–orbit coupling. HSE06 places f bands only roughly, so these results would be unreliable if the narrow f bands of La lay near a band edge, which this calculation doesn't tell.", "Within 0.3 eV of their bottom, the conduction bands have minima at the zone-boundary point k = (0.5, 0.5, 0) (one valley), at the zone-boundary point k = (0, 1, 0.5) (one valley, 0.14 eV higher) and at Γ (one valley, 0.16 eV higher). Here k is in the reciprocal axes of the conventional cell. Valleys with a barrier of under 15 meV between them count as one."], "on_the_method": {"known_error": "In our only tests with gaps over 1 eV in r²SCAN, on three oxides and TiCoSb, whose gaps reach 2.2 eV, it fell short of all 14 measured coefficients, typically by a third."}}, "run_times": {"this_property": ["r²SCAN+SOC single point with band energies, 4 runs (19 atoms, 54 k-points): from 24 s (bands at 19 k-points) to 57 s (bands at 70 k-points) on 16 vCPUs (AMD EPYC), summing to 2.4 min.", "Gaussian-process model of a hybrid's correction to the bands, 3 runs: 1 s each on 4 vCPUs (AMD EPYC), summing to 3 s.", "HSE06+SOC single point with band energies, 4 runs (19 atoms, 3×3×3 k-mesh, light settings): from 95 s (bands at 6 k-points) to 1.9 min (bands at 9 k-points) on 32 vCPUs (AMD EPYC), summing to 6.9 min.", "BoltzTraP2, band interpolation and Boltzmann transport (19 atoms, 18 bands, 75 irreducible k-points): 4 s on 4 vCPUs (AMD EPYC).", "BoltzTraP2, band interpolation and search for valleys (19 atoms, 18 bands, 75 irreducible k-points): 2 s on 4 vCPUs (AMD EPYC).", "Together these used 4.3 vCPU-hours."]}}